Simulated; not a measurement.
{"material": "amorphous Hf₀.₈Ti₀.₂O₂ on monolayer MoS₂", "family": "amorphous insulators on monolayer channels", "design": {"channel": "MoS2", "host": "Hf", "guest": "Ti", "share": 0.2, "nitrogen": 0}, "what": "one periodic stack of amorphous Hf₀.₈Ti₀.₂O₂ and monolayer MoS₂, with two interfaces", "formula": "Hf28Mo12Ti7H8O74S24", "method": "A stack is periodic, with one perfect trigonal prismatic sheet of 12 formula units between the two faces of a film of the insulator. The film was melted and quenched alone by the learned potential PET-MAD, with every mass set to 25 u, and four hydrogens on each face, which extra anions balance (two H₂O in an oxide). Restraints kept it within 21 Å, the anions apart, and each hydrogen on an anion near its face. That potential, with D3's dispersion, laid the sheet on the film and set the stack's height. Then r²SCAN+rVV10 relaxed its atoms for up to about eight steps at Γ, and r²SCAN at one other k-point lined up the sheet and the film's middle by the potentials at their atoms. The insulator's edges are medians over 6 cells of the glass alone, which PET-MAD quenched and r²SCAN relaxed. They are from PBE0 with 1/ε∞ of exact exchange, in one snapshot of PET-MAD's zero-point and 300 K vibrations. The sheet is cut from the 2H crystal, as r²SCAN+rVV10 relaxes that. Its edges are the free sheet's in HSE06, each moved as spin–orbit coupling moves r²SCAN's. The code is our DFT code, but for the crystal, the spin–orbit shifts and the glass's ε∞, which are VASP's.", "check_against_measurements": {"summary": "This method failed its check, against 20 barriers for holes by photoemission on MoS₂ and WS₂ of one or more layers. A change of insulator was 1.31 eV off (root mean square), where 0.5 was allowed and predicting no change gives 1.28. The values were 1.0 eV off, and the worst, one each of TiO₂ and ZnO, 2.5 eV. Three changes of channel on silica were 0.95 eV off, against 0.57. Six conduction edges by internal photoemission were from 0.4 eV too low to 1.4 eV too high. These figures are from before hydrogen was tethered to the anions in the melt. The channel's gap, which the barrier for electrons subtracts, is unchecked, as are the density, the permittivity and the bonds.", "properties": {}}, "caveats": ["The barriers rest on the dipoles of the film's faces, which the potential and the assumed amount of hydrogen set, and the standard errors leave that out. The potential feels no long-range field, and nothing keeps a film unpolarised. So a stack's barriers are for the film's middle, between faces whose own can differ by 2 eV. An insulator that is grown on a sheet may meet it quite differently, and its screening of the sheet's gap isn't included.", "A stack has a gap if r²SCAN gives it over 0.3 eV at its one k-point. The others are averaged in, and the mean is unsound if they are the majority.", "By our own rule, a cell is partly crystallised if its cations' strongest Bragg peak is over half a perfect crystal's. Glassy ones have 0.15 to 0.4 of it, and some lie between.", "The hybrid's gaps of these glasses can miss those of real films by about 2 eV either way. Silica's is 9.9 eV against a measured 8.9 (Afanas'ev and Stesmans, 2000).", "The quick quench leaves defects in some films, such as molecules of water, or silicon with under four anions."], "against_photoemission": "This very pair wasn't compared. In the check's HfO₂ on multilayer MoS₂, the barrier for holes is 0.19 eV above the median of 2 series of measurements (whose values span 0.2 eV). This design may miss by another amount.", "this_stack": {"electron_barrier_ev": 1.493, "hole_barrier_ev": 2.012, "r2scan_gap_at_one_k_point_ev": 2.058}, "mean_of_all_stacks": {"electron_barrier_ev": 1.716, "hole_barrier_ev": 1.788, "percent_with_a_gap": 100.0}, "partly_crystallised": false, "strongest_bragg_peak_of_the_cations": 0.282, "closest_pair_across_without_hydrogen": {"atoms": "S–O", "angstrom": 2.67}, "hydrogens_on_no_anion": 0, "quench_ps": 13.8, "structure_from_learned_potential": {"lattice_angstrom": [[11.0, 0.0, 0.0], [-5.5, 9.526, 0.0], [0.0, 0.0, 21.294]], "sites_fractional": [["Mo", 0.1979, 0.6838, 0.061], ["S", 0.8666, 0.351, 0.9888], ["S", 0.8718, 0.3525, 0.1334], ["Mo", 0.3637, 0.0178, 0.0616], ["S", 0.0318, 0.6841, 0.988], ["S", 0.032, 0.6849, 0.1344], ["Mo", 0.1974, 0.1857, 0.063], ["S", 0.8658, 0.8523, 0.9879], ["S", 0.8651, 0.8508, 0.1342], ["Mo", 0.3666, 0.5182, 0.0609], ["S", 0.032, 0.1839, 0.9889], ["S", 0.0307, 0.1849, 0.1356], ["Mo", 0.5323, 0.8508, 0.0613], ["S", 0.1993, 0.5176, 0.988], ["S", 0.201, 0.5183, 0.1335], ["Mo", 0.5323, 0.3522, 0.0619], ["S", 0.1981, 0.0219, 0.9905], ["S", 0.1957, 0.0162, 0.1344], ["Mo", 0.699, 0.6855, 0.0608], ["S", 0.365, 0.3499, 0.9889], ["S", 0.3664, 0.3528, 0.1351], ["Mo", 0.8655, 0.018, 0.0618], ["S", 0.5325, 0.685, 0.9879], ["S", 0.533, 0.6849, 0.134], ["Mo", 0.7, 0.1841, 0.0621], ["S", 0.3645, 0.8522, 0.9885], ["S", 0.3646, 0.851, 0.1342], ["Mo", 0.8664, 0.5187, 0.0616], ["S", 0.5325, 0.185, 0.9891], ["S", 0.5314, 0.1838, 0.1333], ["Mo", 0.0308, 0.8507, 0.0611], ["S", 0.6992, 0.5179, 0.9884], ["S", 0.6994, 0.5205, 0.1339], ["Mo", 0.0349, 0.3507, 0.061], ["S", 0.6992, 0.0182, 0.989], ["S", 0.6983, 0.0173, 0.135], ["O", 0.8646, 0.8926, 0.701], ["Hf", 0.731, 0.8105, 0.3754], ["O", 0.0724, 0.6182, 0.6741], ["O", 0.1001, 0.8287, 0.2768], ["O", 0.4858, 0.3894, 0.27], ["Hf", 0.3338, 0.6137, 0.41], ["Hf", 0.581, 0.4106, 0.706], ["O", 0.5828, 0.3544, 0.3762], ["O", 0.55, 0.0673, 0.5625], ["Ti", 0.7253, 0.7264, 0.7515], ["Hf", 0.9548, 0.1103, 0.5001], ["O", 0.1788, 0.197, 0.4625], ["O", 0.7631, 0.0532, 0.8351], ["O", 0.8066, 0.1148, 0.7224], ["Ti", 0.9047, 0.4771, 0.618], ["O", 0.8178, 0.8731, 0.2911], ["O", 0.8957, 0.0897, 0.6016], ["O", 0.5863, 0.1031, 0.6947], ["O", 0.433, 0.2223, 0.6575], ["Hf", 0.968, 0.7678, 0.5079], ["O", 0.6458, 0.9521, 0.3745], ["O", 0.2674, 0.8582, 0.7441], ["Hf", 0.0298, 0.4486, 0.4821], ["O", 0.682, 0.4501, 0.495], ["O", 0.8633, 0.8538, 0.8154], ["O", 0.3806, 0.4463, 0.8465], ["O", 0.1824, 0.4443, 0.7793], ["O", 0.9347, 0.9279, 0.5336], ["Hf", 0.0311, 0.4895, 0.7618], ["O", 0.3619, 0.7372, 0.6017], ["Hf", 0.7792, 0.5268, 0.4039], ["O", 0.6143, 0.7524, 0.5383], ["O", 0.1869, 0.9153, 0.8776], ["O", 0.7131, 0.565, 0.7659], ["Hf", 0.073, 0.2639, 0.637], ["O", 0.3633, 0.7041, 0.8577], ["O", 0.5724, 0.2744, 0.7665], ["Hf", 0.3012, 0.0853, 0.4401], ["O", 0.5202, 0.6746, 0.3641], ["O", 0.9577, 0.2463, 0.3143], ["O", 0.4293, 0.8099, 0.4561], ["O", 0.498, 0.0862, 0.4297], ["Hf", 0.8863, 0.3746, 0.2759], ["O", 0.8534, 0.3487, 0.7965], ["O", 0.8047, 0.6815, 0.5722], ["O", 0.7223, 0.236, 0.3312], ["O", 0.0075, 0.2761, 0.4293], ["O", 0.1838, 0.9458, 0.5105], ["Hf", 0.2817, 0.8284, 0.8356], ["Hf", 0.7873, 0.8523, 0.6105], ["Ti", 0.3854, 0.6069, 0.799], ["O", 0.4821, 0.4803, 0.5798], ["Hf", 0.9159, 0.0469, 0.7744], ["O", 0.3246, 0.754, 0.3436], ["Hf", 0.4288, 0.5933, 0.6512], ["O", 0.9515, 0.3533, 0.6622], ["O", 0.9057, 0.0204, 0.4056], ["O", 0.4971, 0.0215, 0.2976], ["O", 0.7151, 0.3474, 0.2319], ["O", 0.3504, 0.6756, 0.7172], ["O", 0.2495, 0.524, 0.4948], ["O", 0.277, 0.4257, 0.3588], ["O", 0.063, 0.1576, 0.8375], ["Ti", 0.2065, 0.0129, 0.2982], ["Ti", 0.6251, 0.5803, 0.5201], ["O", 0.6396, 0.6783, 0.6675], ["O", 0.2835, 0.1772, 0.3608], ["O", 0.1251, 0.5609, 0.4064], ["O", 0.9933, 0.5838, 0.5418], ["O", 0.3522, 0.1066, 0.2497], ["O", 0.4291, 0.2132, 0.5133], ["O", 0.2476, 0.4438, 0.616], ["O", 0.0731, 0.0783, 0.291], ["O", 0.0938, 0.5554, 0.2682], ["O", 0.575, 0.7161, 0.79], ["O", 0.2452, 0.9272, 0.3763], ["Hf", 0.313, 0.0998, 0.5872], ["Hf", 0.2298, 0.2792, 0.7896], ["O", 0.989, 0.7001, 0.4223], ["Hf", 0.7303, 0.1299, 0.6321], ["O", 0.4765, 0.018, 0.8112], ["O", 0.1029, 0.6465, 0.8169], ["O", 0.6442, 0.9207, 0.6216], ["Hf", 0.6396, 0.2389, 0.4991], ["O", 0.7597, 0.465, 0.6566], ["O", 0.2871, 0.1384, 0.7791], ["O", 0.9011, 0.5249, 0.3322], ["Hf", 0.117, 0.2247, 0.3644], ["Hf", 0.8065, 0.1592, 0.3897], ["O", 0.053, 0.3088, 0.5407], ["O", 0.4614, 0.4928, 0.4597], ["O", 0.8205, 0.3506, 0.4417], ["Hf", 0.6845, 0.1611, 0.7822], ["Ti", 0.2557, 0.7606, 0.6699], ["Hf", 0.11, 0.7025, 0.3425], ["Hf", 0.3968, 0.0749, 0.7312], ["Hf", 0.4893, 0.4693, 0.3499], ["O", 0.7866, 0.3049, 0.5711], ["Hf", 0.5129, 0.867, 0.5435], ["Hf", 0.5511, 0.2496, 0.2871], ["O", 0.2848, 0.9366, 0.6395], ["O", 0.4148, 0.4526, 0.719], ["O", 0.0884, 0.1825, 0.7171], ["Hf", 0.2946, 0.3774, 0.5258], ["Ti", 0.4644, 0.9274, 0.3775], ["O", 0.7735, 0.7062, 0.4528], ["O", 0.7614, 0.0969, 0.4863], ["O", 0.1951, 0.1899, 0.5874], ["O", 0.7052, 0.6164, 0.3439], ["H", 0.9714, 0.0051, 0.2852], ["H", 0.1737, 0.5672, 0.2448], ["H", 0.4274, 0.9672, 0.2662], ["H", 0.812, 0.8017, 0.263], ["H", 0.7546, 0.0336, 0.8796], ["H", 0.1942, 0.9997, 0.8601], ["H", 0.8564, 0.8358, 0.86], ["H", 0.4699, 0.4578, 0.859]]}, "structure_after_r2scan": {"lattice_angstrom": [[11.0, 0.0, 0.0], [-5.5, 9.526, 0.0], [0.0, 0.0, 21.294]], "sites_fractional": [["Mo", 0.2043, 0.6963, 0.0587], ["S", 0.8723, 0.3629, 0.9866], ["S", 0.8778, 0.3641, 0.1329], ["Mo", 0.3702, 0.0302, 0.0594], ["S", 0.037, 0.6954, 0.9856], ["S", 0.0392, 0.6974, 0.1326], ["Mo", 0.2047, 0.1976, 0.0613], ["S", 0.8717, 0.8638, 0.9856], ["S", 0.8722, 0.8626, 0.1326], ["Mo", 0.3734, 0.5305, 0.0591], ["S", 0.0392, 0.1963, 0.9867], ["S", 0.0376, 0.1968, 0.1341], ["Mo", 0.5378, 0.8627, 0.0591], ["S", 0.2059, 0.5291, 0.9855], ["S", 0.2076, 0.5311, 0.1318], ["Mo", 0.5388, 0.3634, 0.0605], ["S", 0.2047, 0.0346, 0.9877], ["S", 0.2022, 0.0279, 0.1327], ["Mo", 0.7051, 0.6965, 0.0592], ["S", 0.3719, 0.3617, 0.9873], ["S", 0.3724, 0.3647, 0.1338], ["Mo", 0.8722, 0.0303, 0.06], ["S", 0.5391, 0.6966, 0.9855], ["S", 0.5391, 0.6971, 0.1328], ["Mo", 0.7057, 0.1968, 0.0604], ["S", 0.3707, 0.8646, 0.9855], ["S", 0.3704, 0.8627, 0.1325], ["Mo", 0.8724, 0.5301, 0.06], ["S", 0.5391, 0.1973, 0.9866], ["S", 0.5365, 0.1944, 0.1323], ["Mo", 0.0383, 0.863, 0.0587], ["S", 0.7049, 0.529, 0.9865], ["S", 0.7058, 0.5312, 0.1332], ["Mo", 0.0405, 0.3632, 0.0592], ["S", 0.7056, 0.0306, 0.9871], ["S", 0.7042, 0.0285, 0.1333], ["O", 0.8611, 0.8897, 0.7015], ["Hf", 0.7286, 0.807, 0.3764], ["O", 0.07, 0.6129, 0.6753], ["O", 0.0959, 0.8259, 0.2778], ["O", 0.4835, 0.3846, 0.2707], ["Hf", 0.33, 0.6095, 0.4098], ["Hf", 0.5785, 0.4048, 0.7068], ["O", 0.581, 0.35, 0.3768], ["O", 0.5421, 0.0638, 0.563], ["Ti", 0.7212, 0.7224, 0.7518], ["Hf", 0.9505, 0.1057, 0.5006], ["O", 0.1761, 0.1927, 0.4624], ["O", 0.7609, 0.0493, 0.8355], ["O", 0.8049, 0.1123, 0.7232], ["Ti", 0.9027, 0.4725, 0.6186], ["O", 0.8155, 0.8679, 0.292], ["O", 0.895, 0.0858, 0.6026], ["O", 0.5853, 0.1015, 0.6953], ["O", 0.4329, 0.2189, 0.6575], ["Hf", 0.9674, 0.7656, 0.5087], ["O", 0.6443, 0.9498, 0.375], ["O", 0.2673, 0.854, 0.7448], ["Hf", 0.0281, 0.4434, 0.4826], ["O", 0.6824, 0.4476, 0.4959], ["O", 0.86, 0.8496, 0.8158], ["O", 0.3826, 0.4425, 0.8457], ["O", 0.1806, 0.4399, 0.7815], ["O", 0.933, 0.9246, 0.5342], ["Hf", 0.0298, 0.4851, 0.7617], ["O", 0.3614, 0.7354, 0.6028], ["Hf", 0.7775, 0.5233, 0.4046], ["O", 0.6124, 0.7498, 0.5394], ["O", 0.1826, 0.9102, 0.8771], ["O", 0.705, 0.5597, 0.7674], ["Hf", 0.0737, 0.2596, 0.6368], ["O", 0.3614, 0.7003, 0.8594], ["O", 0.5691, 0.2692, 0.7676], ["Hf", 0.3001, 0.0835, 0.4401], ["O", 0.5181, 0.6715, 0.3659], ["O", 0.9571, 0.2461, 0.3156], ["O", 0.4279, 0.8058, 0.457], ["O", 0.4963, 0.083, 0.4301], ["Hf", 0.8853, 0.3738, 0.2761], ["O", 0.8515, 0.3457, 0.7958], ["O", 0.8041, 0.6786, 0.5731], ["O", 0.721, 0.2337, 0.3309], ["O", 0.0044, 0.2714, 0.43], ["O", 0.1832, 0.9431, 0.5106], ["Hf", 0.2808, 0.8252, 0.8366], ["Hf", 0.7851, 0.8491, 0.611], ["Ti", 0.3797, 0.6012, 0.8005], ["O", 0.4821, 0.4782, 0.5803], ["Hf", 0.9135, 0.0431, 0.7752], ["O", 0.3222, 0.7522, 0.3448], ["Hf", 0.4256, 0.5871, 0.6521], ["O", 0.951, 0.3486, 0.6625], ["O", 0.9017, 0.016, 0.4068], ["O", 0.4942, 0.0185, 0.2992], ["O", 0.7148, 0.348, 0.2323], ["O", 0.344, 0.6676, 0.7176], ["O", 0.2467, 0.5148, 0.4937], ["O", 0.2749, 0.4229, 0.3593], ["O", 0.0612, 0.1514, 0.8384], ["Ti", 0.205, 0.01, 0.2988], ["Ti", 0.6242, 0.5776, 0.5205], ["O", 0.637, 0.675, 0.6676], ["O", 0.2839, 0.1762, 0.3609], ["O", 0.1216, 0.5584, 0.4075], ["O", 0.9904, 0.5782, 0.5423], ["O", 0.3499, 0.1023, 0.2497], ["O", 0.4275, 0.2132, 0.5129], ["O", 0.2463, 0.4402, 0.6149], ["O", 0.0703, 0.0748, 0.2926], ["O", 0.0929, 0.5539, 0.2688], ["O", 0.569, 0.7118, 0.7881], ["O", 0.2399, 0.9239, 0.377], ["Hf", 0.315, 0.0956, 0.5872], ["Hf", 0.2273, 0.2733, 0.7905], ["O", 0.9866, 0.6989, 0.423], ["Hf", 0.731, 0.1279, 0.634], ["O", 0.4732, 0.0121, 0.8116], ["O", 0.103, 0.6432, 0.8158], ["O", 0.6432, 0.9199, 0.622], ["Hf", 0.6375, 0.2361, 0.4998], ["O", 0.7594, 0.4612, 0.6592], ["O", 0.2856, 0.1335, 0.7794], ["O", 0.8997, 0.5226, 0.3333], ["Hf", 0.1154, 0.2224, 0.365], ["Hf", 0.8043, 0.1569, 0.3896], ["O", 0.0489, 0.3031, 0.5415], ["O", 0.4624, 0.4877, 0.4604], ["O", 0.8179, 0.346, 0.4421], ["Hf", 0.6817, 0.1578, 0.7831], ["Ti", 0.2537, 0.7558, 0.6712], ["Hf", 0.1077, 0.701, 0.3435], ["Hf", 0.3938, 0.0699, 0.7309], ["Hf", 0.4875, 0.4646, 0.3506], ["O", 0.7834, 0.3012, 0.5724], ["Hf", 0.5118, 0.8654, 0.5447], ["Hf", 0.5505, 0.2464, 0.2872], ["O", 0.2807, 0.9328, 0.6408], ["O", 0.4099, 0.4447, 0.7179], ["O", 0.0862, 0.1796, 0.7181], ["Hf", 0.2957, 0.3717, 0.5259], ["Ti", 0.4634, 0.9236, 0.3795], ["O", 0.7714, 0.7037, 0.4539], ["O", 0.7569, 0.0935, 0.4874], ["O", 0.1964, 0.1862, 0.5882], ["O", 0.7026, 0.6123, 0.3453], ["H", 0.969, 0.001, 0.286], ["H", 0.1736, 0.5661, 0.2458], ["H", 0.4261, 0.9638, 0.2673], ["H", 0.8116, 0.7966, 0.2644], ["H", 0.75, 0.0271, 0.8798], ["H", 0.1919, 0.9955, 0.8593], ["H", 0.8593, 0.8312, 0.8602], ["H", 0.4742, 0.4557, 0.8553]]}, "definitions": "The barrier for holes is the channel's valence edge less the insulator's, and that for electrons is the insulator's conduction edge less the channel's. By our own rule, the glass's valence edge passes over one filled level for every 20 anions, which in oxides usually puts it 0.2 to 0.7 eV under the highest, and with nitrogen can put it further. Its conduction edge passes over up to as many empty levels that are spread over fewer than ten atoms.", "run_times": ["r²SCAN and HSE06 on the channel in our DFT code, 2 runs (3 to 12 atoms): 8 to 30 s each on 16 vCPUs (AMD EPYC, Intel Xeon).", "melt, quench and vibrations of the glass with PET-MAD, 6 runs (105 atoms): 1,038 to 2,885 s each on 4 vCPUs (AMD EPYC, Intel Xeon).", "r²SCAN relaxation of the glass in our DFT code, 6 runs (105 atoms): 262 to 854 s each on 16 vCPUs (AMD EPYC, Intel Xeon).", "levels of the glass in our DFT code, once with HSE06 and twice with dielectric-dependent PBE0, 6 runs (105 atoms): 416 to 771 s each on 16 vCPUs (AMD EPYC, Intel Xeon).", "melt and quench of the film with PET-MAD, 16 runs (117 atoms): 1,261 to 2,644 s each on 4 vCPUs (AMD EPYC).", "relaxation of the sheet on the film with PET-MAD and D3, 16 runs (153 atoms): 411 to 846 s each on 4 vCPUs (AMD EPYC).", "r²SCAN+rVV10 relaxation of the stack in our DFT code, 16 runs (153 atoms): 72 to 217 s each on 16 vCPUs (AMD EPYC, Intel Xeon)."]}